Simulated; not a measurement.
{"formula": "CsSr2PuO5", "space_group": "Immm", "property": "band gap", "method": {"name": "HSE06, without phonons or spin–orbit coupling", "program": "dft", "known_error": "We have no test on such magnets, and in our tests on four magnetic dioxides of actinides HSE06 missed the measured gap by 0.3 eV on average."}, "notes": ["Whether the gap is direct is judged in the zone of the magnetic cell, which is twice as large as the crystal's primitive cell and folds its bands.", "Spin–orbit coupling, which is left out, splits a partly filled f shell, and may change this gap markedly.", "The remaining notes are on the crystal's structure and ground state.", "A partly filled 5f shell has several states in r²SCAN, and a calculation can end in one that is up to 0.1 eV per atom above the lowest, with another gap and another ranking of the magnetic orders.", "r²SCAN puts the filled 5f levels of plutonium too high and the empty ones too low, so the real gap may be much wider than r²SCAN's, as it was by 1.5 to 2 eV in our tests of three dioxides.", "r²SCAN can choose the wrong magnetic order, or give one to a crystal that really has none."], "caution": "The crystal's structure or ground state is in some doubt; see the notes after the results.", "structure": {"cell": {"a": 4.369, "b": 6.469, "c": 11.583}, "sites": [["Cs", "2a", 0, 0, 0], ["Sr", "4j", 0.5, 0, 0.2763], ["Pu", "2c", 0.5, 0.5, 0], ["O", "2d", 0.5, 0, 0.5], ["O", "8l", 0, 0.2152, 0.362]], "relaxed_in": "r²SCAN", "starting_structure": "a calculated one from the Alexandria database"}, "values": {"band_gap_eV": 2.89, "gap_type": "indirect", "least_direct_gap_eV": 2.97, "band_gap_with_spin_orbit_eV": null}, "ground_state": {"method": "r²SCAN", "program": "dft", "energy_above_hull_meV_per_atom": 3, "band_gap_eV": 1.11, "band_gap_with_spin_orbit_eV": 1.11, "magnetic_order": "antiferromagnetic", "kind_of_order_is_decided_in_this_method": false}, "notes_on_the_results": {"notes": ["HSE06 with spin–orbit coupling isn't set up here for magnets. The change that the coupling makes in r²SCAN would leave a gap of 2.89 eV, but what it does to this partly filled shell there needn't hold in HSE06.", "The remaining notes are on the crystal's structure and ground state.", "The ground state's moments on plutonium are the spins alone, without the orbital moments that spin–orbit coupling brings. The real moments on plutonium, and their order, may be quite different, or they may vanish.", "The magnetic order is undecided, since the lowest states are too close to rank with confidence.", "In its magnetic order, a distortion strains the crystal by up to 0.7% and shifts atoms by up to 0.05 Å, which is averaged out in the structure that is given.", "A run with spin–orbit coupling can settle in several states, so it was started both afresh and from the saved density of a run without the coupling. The start from the density gives the values with the coupling, since it ended 84 meV per Pu atom below the fresh start, which had a gap of 0.86 eV. These starts can't rule out a still lower state. Each run that read the density was on the DFT code, and its time includes a repeat of the run that saved it."]}, "run_times": {"this_property": ["HSE06 single point with band energies, 2 runs (18 atoms, 25 k-points, bands at 6 k-points, spin-polarised): 8.3 to 10 min each on 16 vCPUs (Intel Xeon).", "PBEsol+U single point, 2 runs (18 atoms, 15 k-points, spin-polarised): 7 to 12 s each on 4 vCPUs (AMD EPYC).", "PBEsol+U search for the lowest filling of the orbitals (18 atoms, 15 k-points, spin-polarised, light settings): 79 s on 4 vCPUs (Intel Xeon).", "Together these used 5.0 vCPU-hours."]}}